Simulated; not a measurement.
{"formula": "Na4BiSc3S8", "space_group": "R-3m", "property": "band gap", "method": {"name": "HSE06, without phonons or spin–orbit coupling, but for the values that name the coupling", "program": "dft", "known_error": "In our tests on 150 semiconductors to which it gave 1 to 4 eV, HSE06 missed the measured gap by 0.3 eV on average, and was up to about 1 eV too narrow in ionic ones."}, "notes": ["Whether the gap is direct is left open, since the calculated cell is nearly 4 copies of a smaller one, whose bands it folds together.", "The change that spin–orbit coupling makes to the gap is from HSE06 made self-consistent with it."], "structure": {"cell": {"a": 7.694, "c": 19.759}, "sites": [["Na", "3a", 0, 0, 0], ["Na", "9e", 0.5, 0, 0], ["Bi", "3b", 0, 0, 0.5], ["Sc", "9d", 0.5, 0, 0.5], ["S", "6c", 0, 0, 0.2386], ["S", "18h", 0.1581, 0.8419, 0.0924]], "relaxed_in": "r²SCAN", "starting_structure": "a calculated one from the Alexandria database"}, "values": {"band_gap_eV": 2.61, "gap_type": null, "least_direct_gap_eV": null, "band_gap_with_spin_orbit_eV": 2.57}, "ground_state": {"method": "r²SCAN", "program": "dft", "energy_above_hull_meV_per_atom": 17, "band_gap_eV": 2.01, "band_gap_with_spin_orbit_eV": 1.98, "magnetic_order": "none"}, "run_times": {"this_property": ["HSE06 single point with band energies, 2 runs (16 atoms): 19 s (16 k-points, bands at 1 k-point) and 33 s (3×3×3 k-mesh, bands at 4 k-points) on 16 vCPUs (Intel Xeon).", "HSE06+SOC single point with band energies (16 atoms, 16 k-points, bands at 1 k-point): 2.1 min on 16 vCPUs (Intel Xeon).", "Together these used 48 vCPU-minutes."]}}